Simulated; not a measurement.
{"formula": "Sr5Ge2N6", "space_group": "C2/c", "property": "doping limits", "method": {"name": "r²SCAN supercells of the charged native defects, at one k-point, corrected for their size, and set against HSE06's band edges", "program": "VASP 6.6.1, with our DFT code for the band edges and the permittivity, and pydefect 0.10.1 for the correction", "known_error": "Where two crystals' limits differed by 0.75 eV or more, the one with the lower value had reached the higher measured carrier density in 26 of 26 p-type pairs, mostly against three oxides, and 36 of 47 n-type ones, and in wide gaps the limits can be too hopeful by 0.7 eV or more."}, "notes": ["The limits are from vacancies of Sr, Ge and N; interstitial Sr, Ge and N; the antisites N on Sr, N on Ge, Sr on N, Ge on N and Ge on Sr. Net charges are in brackets, with any spin. With its electrons paired, each is taken at its usual charges, or, if it has none, at growing charges of both signs, up to one that is too great for it, and beyond 4 only as far as its ions' full charges lead. Unpaired electrons are tried where one of those states has a level for them. A listed state needn't be the defect's stable one anywhere in the gap, and at a high charge may include carriers that the host traps beside it. The supercell has 78 atoms, and its images lie 10.4 Å apart. There, at one mean-value k-point, away from Γ, VASP relaxed 180 defect structures with PBEsol, and then, with r²SCAN, each defect's best at each charge that it held. A relaxation stops, often at its first step in the second functional, once it is predicted to gain under 4 meV more in the first or 8 meV in the second, and that gain is counted. One that runs out of steps may have up to 50 meV left. The size correction (after Kumagai and Oba) uses a static permittivity of 17 to 37 by axis.", "A limit is the Fermi level at which the first of these native defects costs nothing, and says nothing of whether a dopant dissolves or is shallow.", "The remaining notes are on the crystal's structure and ground state.", "The gap in r²SCAN is typically 20 to 30% too narrow, by our tests."], "values": {"host_band_gap_eV": 2.51, "p_type_limit_above_valence_band_eV": 0.93, "n_type_limit_below_conduction_band_eV": -0.41, "growth_for_these_limits": "the one that needs the least gas"}, "structure": {"cell": {"a": 10.381, "b": 6.556, "c": 13.561, "beta": 100.17}, "sites": [["Sr", "4e", 0, 0.1215, 0.25], ["Sr", "8f", 0.0581, 0.2344, 0.9968], ["Sr", "8f", 0.1553, 0.4122, 0.7155], ["Ge", "8f", 0.223, 0.3746, 0.4239], ["N", "8f", 0.0564, 0.4613, 0.373], ["N", "8f", 0.1484, 0.0435, 0.6483], ["N", "8f", 0.2169, 0.0744, 0.4364]], "relaxed_in": "r²SCAN", "starting_structure": "a calculated one from the Materials Project"}, "ground_state": {"method": "r²SCAN", "program": "our DFT code", "energy_above_hull_meV_per_atom": 0, "magnetic_order": "none"}, "notes_on_the_results": {"notes": ["Aligned by the mean electrostatic potential, HSE06's valence-band top lies 0.54 eV below r²SCAN's, and its conduction-band bottom 0.09 eV above r²SCAN's, whose gap is 1.87 eV with the supercell's settings. The chemical potentials are bounded by the crystal's competing phases, calculated in our DFT code with r²SCAN at 0 K, and by N₂ at 1000 K and 1 bar, with free energies from CODATA and the NIST-JANAF tables. Any lower form of its own formula is ignored.", "p-type limit: 0.93 eV, counted from the valence-band top into the gap. With the Fermi level there, the N vacancy (+) costs nothing. This is with chemical potentials, counted from the elements at 0 K, of −0.76 eV for Sr, −1.06 eV for Ge and −0.76 eV for N, in equilibrium with solid Sr₂GeN₂ from the Materials Project and solid Sr₃GeN₃ from OQMD. By these energies the crystal can't form from N₂ at 1000 K and 1 bar (−1.03 eV for N), so the growth that needs the least of that gas is taken, whether or not it is the best. For p-type doping it is usually the worst. The limit depends on how stable solid Sr₃GeN₃ really is, for which only a predicted structure was used.", "In that growth, with the Fermi level at the valence-band top, the formation energies, in the order in which the donors would pin it, are −0.93 eV for the N vacancy (+), −1.68 eV for the N vacancy (2+, spin 1/2), −2.22 eV for the N vacancy (3+), −1.55 eV for Sr on N (3+), −2.04 eV for Sr on N (4+, spin 1/2), −2.18 eV for Sr on N (5+), −0.87 eV for interstitial Sr (2+), −1.27 eV for Ge on N (6+, spin 1/2), −0.83 eV for interstitial Ge (4+), −0.89 eV for Ge on N (5+), −0.92 eV for Ge on N (7+), −0.25 eV for interstitial N (3+), −0.30 eV for Ge on N (4+, spin 1/2), 0.04 eV for interstitial Ge (3+, spin 1/2), 0.15 eV for Ge on N (3+), 0.15 eV for interstitial N (2+, spin 1/2), 0.26 eV for Ge on Sr (2+), 0.48 eV for Sr on N (2+, spin 1/2), 0.87 eV for interstitial Ge (2+), 1.04 eV for N on Ge (2+, spin 1/2), 1.33 eV for Ge on N (2+, spin 1/2), 0.83 eV for interstitial N (+, spin 1), 1.47 eV for N on Ge (+), 1.80 eV for Ge on N (+), 2.18 eV for Sr on N (+), 2.66 eV for Ge on Sr (+, spin 1/2), 2.96 eV for interstitial Ge (+, spin 1/2) and 3.71 eV for N on Sr (+). Where a defect costs more at a greater charge, by these energies it never takes that charge with the Fermi level in the gap. For N on Sr (3+) there is only a rough estimate from PBEsol, by which it would pin the Fermi level later. Around the N vacancy (+), its 2 nearest Ge (at first 1.92 to 1.98 Å away) move by under 0.05 Å on average.", "n-type limit: −0.41 eV, counted from the conduction-band bottom into the gap, and so inside the band. Only with the Fermi level there would the Sr vacancy (2−) cost nothing. This is in the same growth. The limit depends on how stable solid Sr₃GeN₃ really is, for which only a predicted structure was used.", "In that growth, with the Fermi level at the conduction-band bottom, the formation energies, in the order in which the acceptors would pin it, are 0.81 eV for the Sr vacancy (2−), 1.83 eV for the Ge vacancy (4−), 1.72 eV for interstitial N (3−), 3.05 eV for N on Sr (5−), 2.63 eV for N on Ge (4−, spin 1/2), 3.44 eV for N on Ge (5−), 2.10 eV for the Ge vacancy (3−, spin 1/2), 2.25 eV for N on Ge (3−, spin 1), 3.04 eV for N on Sr (4−, spin 1/2), 1.83 eV for interstitial N (2−, spin 1/2), 3.03 eV for N on Sr (3−), 2.17 eV for the N vacancy (2−, spin 1/2), 1.33 eV for interstitial N (−), 2.77 eV for N on Ge (2−, spin 1/2), 1.55 eV for the N vacancy (−), 3.13 eV for N on Sr (2−, spin 1/2), 1.70 eV for Ge on N (−), 2.57 eV for N on Ge (−), 3.77 eV for N on Sr (−, spin 1) and 6.00 eV for Sr on N (−). Where a defect costs more at a greater charge, by these energies it never takes that charge with the Fermi level in the gap. Around the Sr vacancy (2−), its 5 nearest N (at first 2.46 to 2.66 Å away) move about 0.15 Å outwards.", "HSE06 often falls short in a gap this wide. DD-RSH-CAM, a hybrid whose exact exchange follows the crystal's screening in r²SCAN, puts the band edges 3.0 eV apart, by our DFT code and without spin–orbit coupling. With its edges in place of HSE06's, the same defects would give a p-type limit of 1.29 eV and an n-type limit of −0.25 eV. In our tests on four oxides and nitrides, published n-type limits lay within about 0.2 eV of DD-RSH-CAM's, and three p-type ones between the two hybrids'.", "N on Ge (3+) and the Sr vacancy (−) are left out, since each doesn't hold that charge here, and takes electrons from the valence band or from distant atoms. The N vacancy (3−), N on Ge (7−), N on Ge (6−), Sr on N (3−), Sr on N (2−), Ge on N (3−) and Ge on N (2−) are left out, since each doesn't hold that charge here, and gives electrons to the conduction band or to distant atoms. Whether a defect holds a charge was tested only in PBEsol or r²SCAN, so a state that is left out might be held with the Fermi level between r²SCAN's band edge and HSE06's. The n-type limit lies beyond r²SCAN's own band edge, so such a state could pin the Fermi level sooner. A hole or an electron in a wide orbital that is made of a band's own states is taken to move with that band's edge from r²SCAN to HSE06. The formation energies above include that change, which is 0.18 eV for Sr on N (−)."]}, "run_times": {"this_property": ["Our DFT code, r²SCAN single point (26 atoms, 24 k-points): 23 s on 4 vCPUs (AMD EPYC).", "Our DFT code, HSE06 single point with band energies (26 atoms, 30 k-points, bands at 3 k-points): 4.0 min on 16 vCPUs (AMD EPYC).", "Our DFT code, r²SCAN single point with band energies (26 atoms, 50 k-points, bands at 4 k-points): 26 s on 16 vCPUs (Intel Xeon).", "Our DFT code, r²SCAN DFPT Γ-point phonons, permittivity and Born charges with their ground state (26 atoms, 32 k-points, further k-points of its own for the field's response): 2.4 min on 16 vCPUs (AMD EPYC).", "Our DFT code, r²SCAN DFPT Γ-point phonons with their ground state (26 atoms, 147 k-points): 4.1 min on 16 vCPUs (AMD EPYC).", "pydefect, finite-size charge corrections, 233 runs: 2 to 5 s each on 4 vCPUs, summing to 11 min.", "Our DFT code, r²SCAN DFPT permittivity and Born charges with their ground state (26 atoms, 32 k-points, further k-points of its own for the field's response): 73 s on 16 vCPUs (AMD EPYC).", "Our DFT code, RPA@r²SCAN dielectric matrix at one q-point with its ground state (26 atoms, 3 k-points, 1,895 empty bands, 150 eV screening cutoff): 81 s on 16 vCPUs (AMD EPYC).", "Our DFT code, DD-RSH-CAM single point (26 atoms, 30 k-points): 3.9 min on 16 vCPUs (AMD EPYC).", "Our DFT code, DD-RSH-CAM's screened stand-in single point with band energies (26 atoms, 30 k-points, bands at 3 k-points): 6.5 min on 16 vCPUs (AMD EPYC).", "Its runs, timed or not, include those on the perfect crystal, and any on an element, but not those behind its hull of competing phases."]}}